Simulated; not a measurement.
{"formula": "Y4AuTe2Se", "space_group": "P2/m", "property": "Bader charges", "method": {"name": "r²SCAN+rVV10, with Bader's analysis of the density", "program": "our DFT code", "known_error": "In our tests on over 100 crystals, our DFT code's and VASP's mean charges of an element differed by 0.01 e in the median, and by about 0.3 e at most, in perchlorates, where our DFT code's match a calculation with all the electrons."}, "notes": ["Sites are numbered by element in the order of the structure's list, and are given only where an element's atoms differ by 0.05 e or more.", "A Bader charge is not an oxidation state: in a salt it's usually smaller, and in an alloy it also counts how the atoms share the space.", "Our own script averages the atoms' charges, and gives any maximum of the density on a bond between two like atoms of a non-metal or metalloid to those atoms.", "Electrons between the atoms, as in an electride, count as an atom's unless the density has a maximum there.", "The values leave out spin–orbit coupling."], "values": {"mean_charges_e": {"Y": 1.73, "Au": -2.37, "Te": -1.47, "Se": -1.6}, "charges_of_unlike_sites_e": {"Te1": -1.5, "Te2": -1.44}, "mean_basin_volumes_Å3": {"Y": 16.5, "Au": 37.6, "Te": 40.1, "Se": 32.8}}, "structure": {"cell": {"a": 7.434, "b": 4.125, "c": 7.438, "beta": 108.35}, "sites": [["Y", "2m", 0.2532, 0, 0.7747], ["Y", "2n", 0.2342, 0.5, 0.2232], ["Au", "1a", 0, 0, 0], ["Te", "1f", 0, 0.5, 0.5], ["Te", "1g", 0.5, 0, 0.5], ["Se", "1e", 0.5, 0.5, 0]], "relaxed_in": "r²SCAN+rVV10", "starting_structure": "a calculated one from the Alexandria database"}, "ground_state": {"method": "r²SCAN+rVV10", "program": "our DFT code", "energy_above_hull_meV_per_atom": 23, "magnetic_order": "none"}, "run_times": {"this_property": ["Our DFT code, r²SCAN+rVV10 single point with Bader charges (8 atoms, 384 k-points): 17 s on 16 vCPUs (AMD EPYC)."]}}